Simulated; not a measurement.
{"formula": "LaNbRh2Bi2", "space_group": "Pmn2_1", "property": "orbital make-up of the electronic states", "method": {"name": "r²SCAN, with Löwdin's projections of the states", "program": "our DFT code", "known_error": "In our tests on 61 crystals, our DFT code and VASP agreed within 0.05 eV on a centre and 1 point on a share nine times in ten, but another choice of orbitals often changes a share by 10 to 60% of itself, and typically moves a centre by 0.1 eV, or by 0.3 for an early metal's d and 0.7 for a metal's p."}, "notes": ["Our DFT code projects the states on free atoms' orbitals, made orthogonal by Löwdin's method, and our own script averages over energy, so counts and shares are approximate.", "A shell's centre is the mean energy of the middle 80% of its filled states, over all its element's atoms, and its marks are the means around their 10% and 90% points. Its count includes its share of the bonds, so a formally empty shell has one too.", "Energies are from the valence-band top, and states are counted down to −12 eV, or −17 for La 5d, Nb 4d, Bi 6s and Bi 6p. A shell may have gaps between its marks, so its centre is a mean and needn't be a level. Weight in a distant band can pull a mark far out, and the centre too.", "The shares of the highest filled and the lowest empty state are means over any states that are degenerate with them. Those within 0.3 eV can differ, since a flatter band nearby can outweigh that state.", "The rest of the states lies in shells that aren't named, such as most elements' outer s, or in no orbital, as between the atoms. Most metals' empty p shells aren't projected on, so their neighbours' counts and shares take in part of that weight.", "The d shell of La is wide enough to take in part of the neighbours' states, so its weight in the filled states can be too high.", "The f shell of La is empty in the free atom, so its count is mixed in from other states, and its weight in the filled states depends much on the projection.", "r²SCAN puts the empty f levels of La too low, so their share of the lowest empty states can be too high.", "These states are calculated without spin–orbit coupling, which would split Bi 6p."], "caution": "The crystal's structure or ground state is in some doubt; see the notes after the results.", "values": {"filled_shells": {"La 5d": {"electrons_per_atom": 2.3, "centre_eV": -2.07, "lower_mark_eV": null, "upper_mark_eV": -0.4}, "La 4f": {"electrons_per_atom": 0.2, "centre_eV": -1.81, "lower_mark_eV": -4.0, "upper_mark_eV": -0.4}, "Nb 4d": {"electrons_per_atom": 4.0, "centre_eV": -2.31, "lower_mark_eV": -4.5, "upper_mark_eV": -0.6}, "Rh 4d": {"electrons_per_atom": 8.4, "centre_eV": -2.55, "lower_mark_eV": -4.0, "upper_mark_eV": -1.1}, "Bi 6s": {"electrons_per_atom": 1.6, "centre_eV": -11.12, "lower_mark_eV": -11.5, "upper_mark_eV": -8.5}, "Bi 6p": {"electrons_per_atom": 3.5, "centre_eV": -2.89, "lower_mark_eV": -4.6, "upper_mark_eV": -0.7}}, "shares_within_0.3_eV_of_the_valence_band_top_percent": {"Rh 4d": 28, "Bi 6p": 25, "La 5d": 21, "Nb 4d": 19, "La 4f": 2, "the rest": 5}, "shares_within_0.3_eV_of_the_conduction_band_bottom_percent": {"Nb 4d": 50, "Rh 4d": 18, "La 5d": 13, "Bi 6p": 9, "Bi 6s": 3, "La 4f": 2, "the rest": 5}, "shares_of_the_highest_filled_state_percent": {"Bi 6p": 34, "Rh 4d": 27, "Nb 4d": 16, "La 5d": 16, "La 4f": 3, "the rest": 5}, "shares_of_the_lowest_empty_state_percent": {"Nb 4d": 26, "Rh 4d": 25, "La 5d": 20, "Bi 6p": 10, "Bi 6s": 6, "La 4f": 3, "the rest": 11}}, "structure": {"cell": {"a": 4.607, "b": 9.353, "c": 6.61}, "sites": [["La", "2a", 0, 0.1225, 0], ["Nb", "2a", 0, 0.6157, 0.0229], ["Rh", "2a", 0, 0.3969, 0.2805], ["Rh", "2a", 0, 0.8326, 0.2287], ["Bi", "2a", 0, 0.1408, 0.4958], ["Bi", "2a", 0, 0.6195, 0.5364]], "relaxed_in": "r²SCAN", "starting_structure": "a calculated one from the Open Quantum Materials Database"}, "ground_state": {"method": "r²SCAN", "program": "our DFT code", "energy_above_hull_meV_per_atom": 67, "magnetic_order": "none"}, "notes_on_the_results": {"notes": ["Part of La 5d lies far down, among the s bands, which pull its lower mark down to −7.0 eV, so that isn't given as a value.", "The remaining notes are on the crystal's structure and ground state.", "Spin–orbit coupling narrows the gap in r²SCAN little, if at all. In our tests on such compounds of Pb, Bi or Po, that gap was typically 20 to 30% narrower than HSE06's, which may itself be too wide."]}, "run_times": {"this_property": ["Our DFT code, r²SCAN single point with density of states (12 atoms, 105 k-points, 648-point k-mesh for the density of states): 1.8 min on 16 vCPUs (Intel Xeon)."]}}